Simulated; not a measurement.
{"formula": "Th6BSe3S2", "space_group": "C2/m", "property": "relaxed structure and formation energy", "method": {"name": "r²SCAN", "program": "our DFT code", "known_error": "On compounds other than oxides and halides in our tests, it missed measured formation enthalpies by 0.06 eV per atom and volumes by 1.6% on average. Its competing phases and elements may have used any of our builds. Put on one zero, their energies agreed within 0.13 meV per atom in nine of ten, but about one magnetic run in fifty ended in another state."}, "notes": ["A learned potential took the relaxation's first steps, and DFT finished it. No distortion of lower symmetry was looked for, except any that an order of spins or orbitals brings, so the crystal may be unstable against one.", "The values with spin–orbit coupling rest on a further run, with no atom moved. All the others leave it out. In our tests on ThN and ThTe, the coupling raised the formation energy by 0.01 eV per atom in our DFT code, but by 0.06 and 0.03 in VASP.", "The hull is built from a list of measured and predicted phases of these elements, in the same method. Most of those were relaxed by a learned potential and then loosely by DFT, which in a few left the potential's cell as it was.", "In our tests the cohesive energies of Th to Cm missed by up to 1 eV per atom.", "The states at the Fermi level are averaged over about 0.1 eV.", "A label such as Th1 counts that element's sites, in the structure's order.", "Our list of phases has no other structure of this formula, so none was compared.", "Thorium has no stable isotope, so this crystal is radioactive."], "structure": {"cell": {"a": 18.14, "b": 4.057, "c": 8.391, "beta": 105.23}, "sites": [["Th", "4i", 0.1547, 0, 0.0893], ["Th", "4i", 0.171, 0, 0.5733], ["Th", "4i", 0.4968, 0, 0.78], ["B", "2a", 0, 0, 0], ["Se", "2c", 0, 0, 0.5], ["Se", "4i", 0.3316, 0, 0.1656], ["S", "4i", 0.3341, 0, 0.6671]], "relaxed_in": "r²SCAN", "before_relaxation": {"source": "a calculated one from the Alexandria database", "space_group": "C2/m", "cell": {"a": 18.144, "b": 4.067, "c": 8.355, "beta": 105.37}, "sites": [["Th", "4i", 0.1548, 0, 0.0891], ["Th", "4i", 0.1702, 0, 0.5729], ["Th", "4i", 0.4964, 0, 0.7783], ["B", "2a", 0, 0, 0], ["Se", "2c", 0, 0, 0.5], ["Se", "4i", 0.3317, 0, 0.1655], ["S", "4i", 0.3335, 0, 0.6672]]}}, "values": {"formation_energy_eV_per_atom": -1.653, "energy_above_hull_meV_per_atom": 4, "cohesive_energy_eV_per_atom": 6.26, "band_gap_eV": 0.0, "states_at_fermi_level_per_eV_per_atom": 0.68, "unenhanced_sommerfeld_coefficient_mJ_per_K2_per_mol_of_atoms": 1.59, "density_g_per_cm3": 9.5, "volume_Å3_per_atom": 24.83, "magnetic_order": "none", "formation_energy_with_spin_orbit_eV_per_atom": -1.643, "band_gap_with_spin_orbit_eV": 0.0, "states_at_fermi_level_with_spin_orbit_per_eV_per_atom": 0.67, "dimensions_of_bonding": 3, "is_polar": false, "nearest_neighbours_Å": {"Th–B": 2.71, "Th–S": 2.84, "Th–Se": 3.0}, "neighbours": {"Th1": "1 B at 2.71 Å, 2 S at 2.85 Å, 3 Se (2 at 3.01 and 1 at 3.10 Å) and 9 Th at 3.80 to 4.17 Å [ThBS₂Se₃ octahedron, angles 83 to 94°]", "Th2": "3 S (2 at 2.84 and 1 at 2.85 Å), 3 Se at 3.00 Å and 9 Th at 3.96 to 4.17 Å [ThS₃Se₃ octahedron, angles 85 to 92°]", "Th3": "2 B at 2.73 Å, 1 S at 2.85 Å, 3 Se (1 at 3.03 and 2 at 3.12 Å) and 5 Th (1 at 3.66, 2 at 3.80 and 2 at 3.89 Å) [ThB₂SSe₃ octahedron, angles 81 to 96°]", "B": "6 Th (2 at 2.71 and 4 at 2.73 Å)", "Se1": "6 Th (2 at 3.00 and 4 at 3.12 Å)", "Se2": "6 Th at 3.00 to 3.10 Å", "S": "6 Th (2 at 2.84 and 4 at 2.85 Å)"}, "lowest_mixture_of_other_formulas": [{"formula": "Th4BSe2S", "space_group": "P2/m", "share_of_atoms": 0.444, "formation_energy_eV_per_atom": -1.538, "structure_is_from": "Alexandria"}, {"formula": "Th6BSe5", "space_group": "C2/m", "share_of_atoms": 0.333, "formation_energy_eV_per_atom": -1.56, "structure_is_from": "Alexandria"}, {"formula": "ThS", "space_group": "Fm-3m", "share_of_atoms": 0.222, "formation_energy_eV_per_atom": -2.041, "structure_is_from": "the Materials Project"}], "energy_above_that_mixture_meV_per_atom": 4}, "notes_on_the_results": {"notes": ["Through its 3 Se and 2 S, Th1 shares edges with 8 Th, and corners with 9 Th (Th–S/Se–Th 80 to 178°). Through its 3 Se and 3 S, Th2 shares edges with 12 Th, and corners with 6 Th (Th–S/Se–Th 176 to 180°). Through its 3 Se and 1 S, Th3 shares edges with 5 Th, and corners with 10 Th (Th–S/Se–Th 80 to 180°). That count leaves out B.", "The formation energy is relative to fcc Th, α-rhombohedral B, trigonal Se and orthorhombic S₈.", "No lower state came from starting with parallel or opposed spins."]}, "run_times": {"relaxation_and_ground_state": ["The learned potential PET-MAD, first guess at the structure, which DFT may not use (12 atoms): 11 s on 4 vCPUs (AMD EPYC).", "Our DFT code, r²SCAN single point, 3 runs (12 atoms): from 23 s (135 k-points, light settings) to 87 s (36 k-points, spin-polarised) on 4 vCPUs (Intel Xeon), summing to 2.6 min.", "Our DFT code, r²SCAN single point, 9 runs: from 12 s (12 atoms, 135 k-points, spin-polarised, light settings) to 78 s (24 atoms, 60 k-points, spin-polarised, light settings) on 16 vCPUs (Intel Xeon), summing to 4.4 min.", "Our DFT code, r²SCAN relaxation (12 atoms, 135 k-points, 6 steps): 17 s on 16 vCPUs (Intel Xeon).", "Our DFT code, r²SCAN single point with band energies (12 atoms, 160 k-points, bands at 225 k-points): 19 s on 16 vCPUs (Intel Xeon).", "Our DFT code, r²SCAN single point with density of states (12 atoms, 80 k-points, 640-point k-mesh for the density of states): 26 s on 16 vCPUs (Intel Xeon).", "Our DFT code, r²SCAN+SOC single point with density of states (12 atoms, 80 k-points, 640-point k-mesh for the density of states): 1.9 min on 16 vCPUs (Intel Xeon).", "Together these used 2.1 vCPU-hours."]}}